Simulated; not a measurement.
{"formula": "NiTa2O6", "space_group": "P4_2/mnm", "property": "the electronic and static permittivities, Born charges and optical vibrations at Γ", "method": {"name": "the dielectric response, starting from the crystal as relaxed in r²SCAN+U (U = 2.4 eV on Ni)", "program": "our DFT code", "run_in": "PBEsol+U", "as_run": ["Perturbation theory here doesn't take r²SCAN+U with spin, so the crystal was relaxed again in PBEsol+U, with a U of 6.2 eV on Ni. Its cell is then 0.2% smaller, and its gap on the k-mesh is 2.94 eV."], "by_quantity": ["birefringence: PBEsol+U, of the electrons alone, at long wavelengths, on the crystal relaxed again in that, with a U of 6.2 eV on Ni; in size", "electronic permittivity, static permittivity: PBEsol+U, on the crystal relaxed again in that, with a U of 6.2 eV on Ni", "refractive index: PBEsol+U, of the electrons alone, at long wavelengths, on the crystal relaxed again in that, with a U of 6.2 eV on Ni"], "in_general": "Perturbation theory gives the electronic permittivity and Born charges, without dispersion corrections. Where it can't take the ground state's functional, the crystal is relaxed in another. Harmonic vibrations give the ions' part. Against measurements, r²SCAN's electronic permittivity was typically 5% off (HSE06's 2%), at worst 31% high or 66% low, and the top frequency 3%. Across 120 crystals, r²SCAN's static permittivity was typically 4% off below 20, and 21% above. Our DFT code gives the electrons' response and force constants. A repeat uses VASP. Our own scripts take slopes where VASP gives only forces or Berry phases, impose symmetry and sum rules, find the modes, and apply Gonze and Lee's formulas.", "caveats": ["In our tests on other crystals, without a U, PBEsol's electronic permittivity was typically 10% above measurement, and more at narrow gaps."]}, "notes": ["Our DFT code calculated the response to a field and the vibrations at Γ by perturbation theory in PBEsol+U, for the relaxed crystal, in its magnetic order and averaged over that order's domains."], "structure": {"cell": {"a": 4.73, "c": 9.114}, "sites": [["Ni", "2a", 0, 0, 0], ["Ta", "4e", 0, 0, 0.3314], ["O", "4f", 0.31, 0.31, 0], ["O", "8j", 0.2971, 0.2971, 0.3255]], "relaxed_in": "r²SCAN+U (U = 2.4 eV on Ni)", "starting_structure": "a measured one from the Crystallography Open Database"}, "values": {"electronic_permittivity": 5.66, "static_permittivity": 30.6, "refractive_index": 2.378, "birefringence": 0.113, "lowest_optical_vibration_at_Γ_in_cm⁻¹": 32, "highest_vibration_at_Γ_without_the_longitudinal_shift_in_cm⁻¹": 871, "highest_vibration_at_Γ_with_the_longitudinal_shift_in_cm⁻¹": 871}, "notes_on_the_results": {"notes": ["Perturbation theory here doesn't take r²SCAN+U with spin, so the crystal was relaxed again in PBEsol+U, with a U of 6.2 eV on Ni. Its cell is then 0.2% smaller, and its gap on the k-mesh is 2.94 eV. In our tests on other crystals, without a U, PBEsol's electronic permittivity was typically 10% above measurement, and more at narrow gaps.", "Electronic permittivity ε∞, with the ions held: 5.48 in the plane of a and b and 6.02 along c, with a mean of 5.66. Well below the gap and above the vibrations, the mean gives a refractive index of 2.378, and the birefringence is 0.113, with the higher index for a field along c.", "Born charges in e, as means over directions: Ni +2.33 (principal values +1.87, +2.54 and +2.59), Ta +7.35 (principal values +6.13, +7.89 and +8.04), O1 −2.69 (principal values −4.06, −2.81 and −1.19), O2 −2.92 (principal values −5.32, −2.20 and −1.24).", "Static permittivity, with the ions free and the cell held: 28.4 in the plane of a and b and 35.2 along c, with a mean of 30.6. Of the 25.0 that the ions add to the mean, 8.42 comes from the vibration at 278 cm⁻¹ (kinetic energy 73% O and 20% Ni), 6.60 from that at 235 cm⁻¹ (39% Ni, 35% O and 26% Ta) and 2.78 from that at 192 cm⁻¹ (61% Ni, 25% Ta and 14% O). The polar vibrations' mean frequency, weighted by what each adds and taken over inverse squares, is 256 cm⁻¹.", "Optical vibrations at Γ, without the longitudinal shift, run from 32 to 871 cm⁻¹, and number 51. The lowest one's kinetic energy is 99% Ta, and the highest one's 99% O. With the field that a long polar wave brings, the polar vibrations reach 860 cm⁻¹ at most, so the highest frequency is still the 871 of one that isn't polar."]}, "run_times": {"this_calculation": ["Our DFT code, PBEsol+U single point (36 atoms, 24 k-points, spin-polarised): 49 s on 4 vCPUs (AMD EPYC).", "Our DFT code, PBEsol+U single point (36 atoms, 90 k-points, spin-polarised): 35 s on 16 vCPUs (AMD EPYC).", "Our DFT code, PBEsol+U relaxation (36 atoms, 24 k-points, spin-polarised, 6 steps): 95 s on 16 vCPUs (Intel Xeon).", "Our DFT code, PBEsol+U single point with band energies, 2 runs (36 atoms, 90 k-points, spin-polarised): 51 s (bands at 15 k-points) and 3.4 min (bands at 55 k-points) on 16 vCPUs (AMD EPYC).", "Our DFT code, PBEsol+U DFPT Γ-point phonons, permittivity and Born charges with their ground state (36 atoms, 24 k-points, 96-point k-mesh for the field's response in a reduced basis, spin-polarised): 44 min on 16 vCPUs (AMD EPYC).", "Together these used 13 vCPU-hours."]}}